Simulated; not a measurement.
{"film": "HfN", "face": "HfN(100)", "precursor": "HfF4", "co_reactants": ["NH3"], "about": "A calculated cycle of thermal atomic layer deposition (ALD), in growth on one face of the film itself, so it says nothing of nucleation on another material. Its values are calculated, and use a measurement only where they say so. The precursor and the process may never have been tried, and volatility wasn't calculated. * marks an adsorbed species, (g) a gas and (s) a solid. Formulas show which atoms are joined, and no multiple bonds.", "caveat": "In rev-vdW-DF2's tests of this slab with Cl, CO and an adatom, a finer k-mesh than the energies' moved an energy of adsorption by up to 0.02 eV (1.1%), a wider cell (where the site was the same) by 0.01 eV (0.6%), and more held layers by 0.07 eV (3.0%), where the percentages are of those energies' mean size. Its low work function can bring the program's warning of density in the vacuum, but 7.5 Å more vacuum moved the energies of NH₃, NH₂ and Br by at most 0.001 eV (0.1% of their binding). Vibrations are taken on a rigid slab, so by the reduced mass the stretch of a bond to one of its N, other than H's, can be a quarter or more too low.", "series": ["Thermal ALD on HfN(100) with NH3, in which the metal's precursor changes", "Thermal ALD on HfN(100) from HfF4, in which the co-reactant changes", "Thermal ALD from HfF4 and NH3, in which the film or its face changes"], "conditions": "HfF4 at 10 Pa for 2 s, then NH3 at 100 Pa for 10 s, each followed by 5 s in vacuum. Single HfF4 units are in equilibrium with larger molecules, which are taken to land as such units with no barrier.", "method": {"slab": "The slab was cut from the crystal at rev-vdW-DF2's lattice (a = 4.529 Å), and is 6.9 Å thick, with its lowest 50% of atoms held and Hf and N outermost. In rev-vdW-DF2 it had the lowest surface energy of 6 endings with the film's own formula, of 6 low-index faces that aren't polar, each in its smallest cell.", "dft": "Plane-wave PAW DFT in our DFT code. Each adsorbed fragment and each step was calculated alone on a slab about 11 to 14 Å wide. Learned potentials proposed poses and paths, and rev-vdW-DF2 gave the structures and the adsorbates' harmonic vibrations. r²SCAN+rVV10, optB88-vdW and RPBE are single points on those. optB88-vdW is close kin to rev-vdW-DF2, so their agreement shows little. RPBE has no dispersion, and can leave a molecule unbound on those structures, which acts as a false barrier to its landing, so its kinetics means little for bulky precursors.", "network": "The steps were listed by rule: the loss of each ligand, the scissions of small fragments, chosen transfers of H and of ligands, and the ways to volatile products. A step outside that list may be faster. A metal complex or silane that any of our cycles doses is taken only in the pose in which it lands, even where a step makes it on the face. Some have a form that is lower by 0.2 to about 2 eV, so such a step can be far too slow. On a nitride the metal can also take one NH3, or a fragment of it, which may have fewer H as ligands leave. It keeps that while its other ligands leave in one assumed order. The metal and its N then join a nitride as at a kink, bare or with one adsorbed O, or in the further run with one halogen, and nitrides can grow in every run. No N bridges two adsorbed metal atoms, and the slab's own N can be bonded to, but leaves only by way of the solid. An amine or a hydrazine gives the metal N only by breaking on the face. For crowding, species with only N, H and the metal count as a co-reactant's, whichever reactant brought their N.", "rates": "Harmonic transition-state theory, on the adsorbates' own modes less a saddle's lowest, with those under 50 cm⁻¹ raised to that, and ideal gases with their full entropy. There's no tunnelling, and equivalent paths count once. Diffusion and a molecule's landing in its adsorbed state are assumed to have no barrier. An atom joins or leaves a solid, with no barrier, as a bare adatom. On a flat face a lone one usually lies well above the solid, so the last ligand may leave more easily at a real step or island. A metal atom can also do so with one of the face's O, as at a kink, and in a further run with one halogen. Either can give etching, which may or may not be real. Where DFT's layers of a compound film's own elements, or of Al or Zn, gather into islands, atoms also pass straight between those and the solids, which can speed etching as well as growth, though a step's values are a lone adatom's. Other atoms first have to leave theirs.", "simulation": "Our own mean-field rate equations, with 15 sites a nm² and nothing fitted to measurements, ran from the clean face for up to 100 cycles. Residues can go on building up for thousands, so even a growth that isn't marked as still changing may later fall, or stop. By-products never return, one with a metal, Si or B but no C or H leaves no faster than its vapour pressure in that functional allows (where it isn't also a reactant, and the calculated solids and 100 Pa of O2 can make it up; RPBE's is often many powers of ten above the others', and can give false etching), and the face keeps its structure. In a cycle, residues stay on top and block the face, and a solid that their chemical potentials favour is only noted. The precursor was also run by itself, on the steps that all its cycles on this face share, and once more with its metal's carbides, nitrides, oxides and phosphides free to grow and one atomic layer of the film within reach. Any carbon of its own can also become graphite, with no barrier, in a third such run, and in no other. In those three its own O, and its N except on a nitride, are crowded as its other fragments are. No other solid has a surface of its own, so the model can miss the growth of an oxide that ends a real window. The cycles ended sooner only where they repeated exactly, or were very slow to integrate. Any others are marked as still changing if their deposit varied by over 5% plus 0.005 atoms a nm² in the last 30, unless they swing. A swing's mean can depend on the time steps. The metal and each calculated compound of the film's two elements can grow, with no barrier to nucleation or to mixing, though a bare metal atom reaches a compound only through its pure solid, and one atomic layer of the earlier film can react in each cycle, or in the whole of a reactant's run by itself. Many windows rest on that depth. Bare foreign adatoms that are under 1e-20 a site name no solid, unless the face also holds islands of them, or bare carbon chains.", "crowding": "A fragment's binding weakens as in DFT's layers of it, or of one with the same two or more atoms other than H, and steeply beyond the densest, which a small cell can make too sharp for a large ligand. Any other, and NH3, is raised by the layer's spreading pressure times its van der Waals footprint, and if it's volatile by at most its binding. Any attraction in DFT's layers is left out, unless single atoms gather into islands. A gas with a calculated vapour pressure counts as volatile above 1e-4 Pa, a sharp switch that can itself start or stop the growth. Only this cycle's own layers lend their curves, so another cycle on this face may crowd the same fragment differently. A molecule that may lie on top of the layer takes almost no room, so one that evaporates slowly can pile up past a layer. A metal complex's saddle is raised as its reactants are, and any other by the mean of its two sides. There are no hydrogen bonds between unlike species, so NH3 and H2O are hindered too much. In 5678 of our rev-vdW-DF2 calculations of a fragment or a saddle in a layer of another, made after this rule was chosen, the mean rise was 0.52 eV, and 0.80 eV by this rule, whose mean error was 0.50 eV (77% of the rises' mean size). 40% of those layers were of O, CO, Cl or F, and 75% on pure metals. A full layer can jam, since a step's products need their whole size in it, which can give a false lack of growth. Growth can be very sensitive to those sizes: making one residue 7% smaller cut one cycle's a hundredfold, and giving fragments that differ only in H their own sizes, in place of one, moved some onsets by over 200 K, in several functionals alike. The model also assumes that H crowds only H, that bare metal atoms crowd only each other, that a co-reactant's own O, N, halogen, Si, B, Al or Zn species crowd only each other (but for O beside a halide or oxide precursor), and that all the rest crowd each other. In DFT's layers those groups do crowd each other. The assumption stands in for a real layer's defects and for reactions on top of it, so the groups' amounts can add up to more than a real face holds. One further run has a single group."}, "checks_against_measurements": ["This model missed our pass mark against published processes (70% of each outcome right, and temperatures within 50 K, better than guessing their median and 75% in order). So did an earlier version, whose cases guided its changes. It ran at its own doses, on flat faces, and is fitted to no case, but wasn't built blind to any. Growth counted, self-limited or not, at any temperature that the paper tried, unless one foreign solid stayed favoured. The figures are rev-vdW-DF2's. Its new cases are too few for a pass. Of 6 processes that grew the metal, it grew it in 3, but all of those are just old cases with one more dose. In 6 that grew an oxide or a nitride, it grew no metal, but nothing else either. For 7 precursors, its temperatures of decomposition were a mean 219 K from the published ones (42% of the absolute temperature; +162 K with its sign), or 120 K (23%; +40 K) if their carbon can become graphite, against 85 K for guessing their median. Many of the published ones are only upper bounds, and one is disputed. On the old cases, which are no test of the changes, it grew the metal in 19 of the 24 that did (RPBE in 4, and rev-vdW-DF2 in 2 if every adsorbate crowds every other), and wrongly in 3 of the 11 that didn't. It was off by 78 K (16%; +58 K) in 18 lowest reported temperatures of growth, against 47 K for guessing, and by 267 K (50%; +255 K) in 8 of decomposition, or 126 K (24%; +37 K) with graphite, against 86 K. Temperatures outside 50 to 650 °C count as those ends, and without graphite 9 of the 15 precursors didn't decompose below 650 °C. Most of the processes that grew the metal burn the ligands of Ru, Rh or Ir, and none confirms the model's growth from a chloride, or of a silicide or an aluminide.", "The model also missed our pass mark on published processes for Co, Cu, Ni, Pt, W and four nitrides, with no silicide or aluminide among them. They were listed beforehand, but the model was then changed after runs on closely related cycles, and a few weren't calculated. In rev-vdW-DF2 it grew the metal in 13 of 15 that did (7 if every adsorbate crowds every other, and 4 in RPBE), though two of those were only a Cu precursor's own decomposition. The count stayed at 13 until more of nitrogen's steps were added, which made it 14, but that came after these results had been seen, so the gain is no test. It grew the metal in just 2 of 12 more that had been set aside as poorer tests. It grew a conducting nitride in 2 of 10 that did, and only from 450 °C. Of 28 that gave an oxide, another nitride or nothing, it wrongly grew the conductor in 11 (4 with that crowding), and nothing in 14. With O₂ or O₃ as the only co-reactant, all 12 processes of Co, Cu, Ni and W really gave oxides, but it gave the metal in 7. It was off by a mean 122 K (23% of the absolute temperature; +89 K with its sign) in 11 lowest reported temperatures of growth, most of all on the nitrides, against 79 K for guessing their median. In 11 temperatures of decomposition, many only bounds and none on Cu or Ni, it was off by 264 K (51%; +264 K), or 135 K (26%; +84 K) with graphite, against 66 K. Those figures count as 650 °C the 2 that didn't grow below that, and the 7 that didn't decompose (1 with graphite).", "Against the tabulated enthalpies of 26 whole reactions of 12 precursors (halides, carbonyls and RuO₄), for each molecule of precursor, the mean absolute error was 1.57 eV (47% of the mean size) in rev-vdW-DF2, 1.59 (47%) in r²SCAN+rVV10, 1.94 (57%) in optB88-vdW and 1.76 (52%) in RPBE. Every one was too far uphill in every method, so the methods' spread doesn't show this error. VASP repeated three of them in all but RPBE, and was a further 0.05 to 0.36 eV uphill (2% to 13% of the error). In rev-vdW-DF2, 93 differences between them of over 0.3 eV (5.1 on average) were 15% off, and 95% had the right sign. So rev-vdW-DF2 missed our pass mark (0.5 eV and 15%). For 3 that burn two precursors' ligands, the mean absolute error was 5.53 eV (8.9% of the mean size) in rev-vdW-DF2, 4.46 (7.1%) in r²SCAN+rVV10, 5.67 (9.1%) in optB88-vdW and 4.88 (7.8%) in RPBE. So rev-vdW-DF2 missed our pass mark (the same).", "Against 15 barriers of small molecules on Ru, Rh, Ir and NiAl, derived from measurements (three are those of functionals that match molecular beams, one of them RPBE), the mean absolute error was 0.41 eV (46% of the mean size) in rev-vdW-DF2, 0.50 (55%) in r²SCAN+rVV10, 0.35 (39%) in optB88-vdW and 0.16 (18%) in RPBE. On average rev-vdW-DF2 put the 7 from the gas 0.56 eV (77%) too low, the 5 splittings on the surface 0.29 eV (31%) too low and the 3 recombinations 0.28 eV (22%) too high. In rev-vdW-DF2, 29 differences between them of over 0.2 eV (0.87 on average) were 58% off, and 86% had the right sign. So rev-vdW-DF2 missed our pass mark (0.2 eV and 25%, with differences under 50% off and 85% right in sign). RPBE met it. Trends between faces are barely tested. No measured case had a halogen, a precursor or a large ligand, or was on Mo or a silicide.", "Against 9 binding energies of H, O and small molecules on Ru, Rh and Ir, derived from measurements, the mean absolute error was 0.33 eV (29% of the mean size) in rev-vdW-DF2, 0.49 (43%) in r²SCAN+rVV10, 0.33 (29%) in optB88-vdW and 0.29 (25%) in RPBE. In rev-vdW-DF2, all of them were too strong. RPBE's error is mostly that of NH₃ and two alkanes, which it binds too weakly or not at all. In rev-vdW-DF2, 7 differences between them of over 0.2 eV (0.61 on average) were 25% off, and 100% had the right sign. So rev-vdW-DF2 missed our pass mark (0.2 eV and 25%, with differences under 50% off and 85% right in sign). Trends between faces are barely tested. No measured case had a halogen, a precursor or a large ligand, or was on Mo or a compound."], "this_network": {"fragments": 59, "steps": {"with a saddle": 102, "with no saddle on their lowest proposed path": 9, "with an estimated top": 15, "dropped, since a fragment of theirs falls apart by itself": 4}, "layers": 7}, "how_steps_are_given": "Each functional's list is the reaction energy and the barrier (electronic, in eV), and log10 of the rate constant per second at 200, 300 and 400 °C. All are for the bare face, and count from reactants that lie apart, so crowding changes them. A rate is the constant times each reactant's coverage, and a landing's is for one site at its dose's pressure. The bonds and the prefactor are rev-vdW-DF2's, and the prefactor goes with the electronic barrier at 300 °C. The lists of fastest steps rank only scissions, chosen transfers and desorption, and not additions or most other reverse steps, which may be faster.", "cycle": {"simulation": "rev-vdW-DF2's at 625 °C", "outcome": "self-limited growth, off the film's composition", "its last cycle's balance for each Hf atom, to two figures, without traces but with side reactions, which an endless supply of gas can make huge": "2.6 HfF4(g) + 340000 NH3(g) → 0.33 Hf3N4(s) + 1.6 HfF3(g) + 510000 H2(g) + 170000 N2(g) + 5.6 HF(g)", "route": "One closed route along that cycle's net flows, for one unit of Hf3N4. Others run beside it, so its net reaction needn't be the balance.", "net": {"reaction": "3 HfF4(g) + 4 NH3(g) → Hf3N4(s) + 12 HF(g)", "electronic energy, and free energy at 200, 300 and 400 °C with each gas at 1 bar, in eV": {"rev-vdW-DF2": [10.54, 7.65, 7.13, 6.59], "r²SCAN+rVV10": [10.65, 7.76, 7.24, 6.7], "optB88-vdW": [10.98, 8.08, 7.56, 7.03], "RPBE": [13.44, 10.55, 10.03, 9.5]}, "agreement": "The functionals agree on the sign at 300 °C, where they differ by up to 2.90 eV, or 36% of its mean size."}, "doses": [{"dose": "HfF4", "sum": "3 Hf3N4(s) + 3 HfF4(g) → 12 HfN(s) + 12 F*", "steps": [{"step": "HfF4(g) → HfF4*", "times": "3", "rev-vdW-DF2": [-3.23, 0.0, 3.7, 3.7, 3.6], "r²SCAN+rVV10": [-3.99, 0.0, 3.3, 3.6, 3.6], "optB88-vdW": [-3.47, 0.0, 3.7, 3.7, 3.6], "RPBE": [-2.07, 0.0, 3.7, 3.7, 3.6]}, {"step": "HfF4* → HfF3* + F*", "times": "3", "rev-vdW-DF2": [0.37, 1.23, 0.0, 2.3, 3.9], "r²SCAN+rVV10": [0.34, 1.29, -0.6, 1.8, 3.5], "optB88-vdW": [0.33, 1.2, 0.3, 2.5, 4.1], "RPBE": [0.2, 1.19, 0.4, 2.6, 4.2], "bonds_at_the_saddle": "Hf–F 3.81 Å", "log10_prefactor": 13.1}, {"step": "Hf3N4(s) → 3 HfN(s) + N*", "times": "3", "reaction_energy_eV": {"rev-vdW-DF2": 1.29, "r²SCAN+rVV10": 1.35, "optB88-vdW": 1.24, "RPBE": 0.97}}, {"step": "HfF3* + N* → HfNF3*", "times": "3", "rev-vdW-DF2": [-2.65, 0.49, 7.2, 8.1, 8.8], "r²SCAN+rVV10": [-2.71, 0.63, 5.8, 7.0, 7.8], "optB88-vdW": [-2.59, 0.52, 6.9, 7.9, 8.6], "RPBE": [-2.42, 0.54, 6.7, 7.7, 8.4], "bonds_at_the_saddle": "Hf–N 3.00 Å", "log10_prefactor": 12.5}, {"step": "HfNF3* → HfNF2* + F*", "times": "3", "rev-vdW-DF2": [0.61, 1.23, -0.1, 2.2, 3.8], "r²SCAN+rVV10": [0.71, 1.36, -1.5, 1.0, 2.8], "optB88-vdW": [0.6, 1.24, -0.2, 2.1, 3.8], "RPBE": [0.46, 1.23, 0.0, 2.2, 3.8], "bonds_at_the_saddle": "Hf–F 3.72 Å", "log10_prefactor": 13.0}, {"step": "HfNF2* → HfNF* + F*", "times": "3", "rev-vdW-DF2": [0.38, 1.21, 0.3, 2.6, 4.1], "r²SCAN+rVV10": [0.27, 1.15, 1.0, 3.1, 4.6], "optB88-vdW": [0.29, 1.12, 1.3, 3.4, 4.8], "RPBE": [0.17, 1.12, 1.2, 3.3, 4.8], "bonds_at_the_saddle": "Hf–F 3.66 Å", "log10_prefactor": 13.2}, {"step": "HfNF* → HfN* + F*", "times": "3", "rev-vdW-DF2": [0.4, 1.11, 0.9, 3.0, 4.4], "r²SCAN+rVV10": [0.47, 1.2, -0.1, 2.1, 3.7], "optB88-vdW": [0.39, 1.1, 1.0, 3.0, 4.5], "RPBE": [0.26, 1.11, 0.9, 2.9, 4.4], "bonds_at_the_saddle": "Hf–F 3.52 Å", "log10_prefactor": 12.7}, {"step": "HfN* → HfN(s), as at a kink, with no saddle by assumption", "times": "3", "reaction_energy_eV": {"rev-vdW-DF2": -3.27, "r²SCAN+rVV10": -3.31, "optB88-vdW": -3.12, "RPBE": -2.89}}]}, {"dose": "NH3", "sum": "12 HfN(s) + 4 NH3(g) + 12 F* → 4 Hf3N4(s) + 12 HF(g)", "steps": [{"step": "NH3(g) → NH3*", "times": "4", "rev-vdW-DF2": [-1.07, 0.0, 5.3, 5.2, 5.2], "r²SCAN+rVV10": [-1.17, 0.0, 5.3, 5.2, 5.2], "optB88-vdW": [-1.11, 0.0, 5.3, 5.2, 5.2], "RPBE": [-0.59, 0.0, 5.3, 5.2, 5.2]}, {"step": "NH3* → NH2* + H*", "times": "4", "rev-vdW-DF2": [-0.43, 1.02, 2.7, 4.3, 5.4], "r²SCAN+rVV10": [-0.74, 0.99, 3.0, 4.5, 5.6], "optB88-vdW": [-0.59, 1.06, 2.3, 4.0, 5.2], "RPBE": [-0.46, 1.06, 2.2, 3.9, 5.1], "bonds_at_the_saddle": "N–H 1.46 Å", "log10_prefactor": 13.3}, {"step": "NH2* → NH* + H*", "times": "4", "rev-vdW-DF2": [0.66, 1.87, -4.5, -1.3, 0.9], "r²SCAN+rVV10": [0.42, 1.88, -4.6, -1.5, 0.8], "optB88-vdW": [0.47, 1.81, -3.8, -0.8, 1.4], "RPBE": [0.33, 1.72, -2.9, 0.0, 2.0], "bonds_at_the_saddle": "N–H 1.61 Å", "log10_prefactor": 15.1}, {"step": "NH* → H* + N*", "times": "4", "rev-vdW-DF2": [0.97, 2.07, -8.2, -4.6, -2.1], "r²SCAN+rVV10": [0.78, 2.12, -8.7, -5.0, -2.4], "optB88-vdW": [0.86, 2.08, -8.2, -4.6, -2.1], "RPBE": [1.05, 2.3, -10.6, -6.6, -3.7], "bonds_at_the_saddle": "N–H 1.70 Å", "log10_prefactor": 13.6}, {"step": "3 HfN(s) + N* → Hf3N4(s)", "times": "4", "reaction_energy_eV": {"rev-vdW-DF2": -1.29, "r²SCAN+rVV10": -1.35, "optB88-vdW": -1.24, "RPBE": -0.97}}, {"step": "F* + H* → HF(g)", "times": "12", "note": "No minimum was found for HF*, whose pieces stand for it.", "rev-vdW-DF2": [2.79, 2.79, -15.1, -9.9, -6.2], "r²SCAN+rVV10": [3.29, 3.29, -20.5, -14.3, -10.0], "optB88-vdW": [3.04, 3.04, -17.7, -12.0, -8.0], "RPBE": [2.66, 2.66, -13.8, -8.7, -5.2], "log10_prefactor": 14.7}]}]}, "competing_reactions": {"fastest_steps_of_each_reactant_and_ligand": {"HfF4*": [{"step": "HfF4* → HfF3* + F*", "values": "as above"}, {"step": "HfF4* + H* → HfF3* + F* + H*", "note": "Its top isn't a converged saddle, but is held where a learned potential's was. No minimum was found for HF*, whose pieces stand for it.", "rev-vdW-DF2": [0.37, 2.67, -15.2, -10.2, -6.6], "r²SCAN+rVV10": [0.34, 3.04, -19.2, -13.4, -9.3], "optB88-vdW": [0.33, 2.84, -17.0, -11.6, -7.8], "RPBE": [0.2, 2.6, -14.5, -9.5, -6.0], "log10_prefactor": 13.4}, {"step": "HfF4* → HfF4(g)", "rev-vdW-DF2": [3.23, 3.23, -16.5, -10.6, -6.6], "r²SCAN+rVV10": [3.99, 3.99, -24.5, -17.3, -12.2], "optB88-vdW": [3.47, 3.47, -19.0, -12.7, -8.4], "RPBE": [2.07, 2.07, -4.0, -0.4, 2.2], "log10_prefactor": 17.8}], "NH3*": [{"step": "NH3* + NH* → 2 NH2*", "rev-vdW-DF2": [-1.08, 0.0, 13.0, 13.1, 13.1], "r²SCAN+rVV10": [-1.15, 0.0, 13.0, 13.1, 13.1], "optB88-vdW": [-1.06, 0.0, 13.0, 13.1, 13.1], "RPBE": [-0.8, 0.0, 13.0, 13.1, 13.1], "bonds_at_the_saddle": "N–H 1.41 Å, N–H 1.25 Å", "log10_prefactor": 13.1}, {"step": "NH3* + N* → NH2* + NH*", "rev-vdW-DF2": [-1.4, 0.0, 13.0, 13.1, 13.1], "r²SCAN+rVV10": [-1.51, 0.0, 13.0, 13.1, 13.1], "optB88-vdW": [-1.45, 0.0, 13.0, 13.1, 13.1], "RPBE": [-1.52, 0.0, 13.0, 13.1, 13.1], "bonds_at_the_saddle": "N–H 1.44 Å, N–H 1.26 Å", "log10_prefactor": 13.1}, {"step": "NH3* → NH3(g)", "rev-vdW-DF2": [1.07, 1.07, 4.5, 6.3, 7.5], "r²SCAN+rVV10": [1.17, 1.17, 3.4, 5.4, 6.7], "optB88-vdW": [1.11, 1.11, 4.1, 5.9, 7.2], "RPBE": [0.59, 0.59, 9.6, 10.5, 11.1], "log10_prefactor": 15.7}, {"step": "NH3* → NH2* + H*", "values": "as above"}]}, "the_precursor_alone": {"about": "One dose and purge of the precursor on the clean face at 400 °C, in rev-vdW-DF2's simulation.", "gases_given_off_less_taken_up_per_nm2": {"HfF4(g)": -3.5, "HfF3(g)": 0.0072}, "left_on_each_nm2": {"HfF4*": 3.5}, "one_of_its_routes": "HfF4(g) → HfF4*", "steps": [{"step": "HfF4(g) → HfF4*", "values": "as above"}]}, "by_thermodynamics": {"about": "Each reactant's most favourable overall reaction by itself or with the film, whatever its rate, among the calculated solids and this network's gases, by rev-vdW-DF2's free energy at 300 °C.", "HfF4": {"reaction": "HfF4(g) → HfF4(s)", "electronic energy, and free energy at 200, 300 and 400 °C with each gas at 1 bar, in eV": {"rev-vdW-DF2": [-1.99, -0.91, -0.7, -0.5], "r²SCAN+rVV10": [-2.72, -1.64, -1.43, -1.23], "optB88-vdW": [-2.29, -1.21, -1.0, -0.8], "RPBE": [-0.54, 0.53, 0.74, 0.95]}, "agreement": "The functionals disagree on the sign at 300 °C, where they differ by up to 2.17 eV, or 224% of its mean size."}, "NH3": {"reaction": "3 HfN(s) + NH3(g) → Hf3N4(s) + 3/2 H2(g)", "electronic energy, and free energy at 200, 300 and 400 °C with each gas at 1 bar, in eV": {"rev-vdW-DF2": [-0.07, -0.45, -0.47, -0.5], "r²SCAN+rVV10": [-0.35, -0.73, -0.75, -0.77], "optB88-vdW": [-0.27, -0.65, -0.67, -0.69], "RPBE": [0.44, 0.06, 0.04, 0.02]}, "agreement": "The functionals disagree on the sign at 300 °C, where they differ by up to 0.79 eV, or 164% of its mean size."}}, "decomposition_in_the_gas": {"method": "Single points in Gaussian bases in our DFT code, on PBE0-D3(BJ) structures, for the single steps that a search with the learned potential OrbMol-v2 found likeliest. Saddles have transition-state theory's rates, and bonds that break without one a ceiling, from rejoining at every collision. The rates are for 10 Pa of the vapour in 100 Pa of N2, and are forward ones alone, so less is lost where the products rejoin. Surfaces, chains and routes of several steps aren't counted, and can be far faster. Against 5 measured rates of silanes' and aluminium alkyls' eliminations at high pressure, the rates were off by a mean factor of 18.1 in ωB97M-V, 19.8 in PBE0-D3(BJ) and 86.0 in r²SCAN-D4. As free-energy barriers, in ωB97M-V, 8 differences between them of over 0.2 eV (0.68 on average) were 29% off, and 100% had the right sign. So ωB97M-V missed our pass mark (tenfold, with differences under 50% off and 85% right in sign). No transition metal's rate was checked, nor the slowing at low pressure. These rates aren't in the simulation.", "HfF4": {"fastest_at_400_°C": "HfF4 → HfF3 + F", "doubts": ["Some of these results are doubtful; see the notes after them."], "log10 of a ceiling on the calculated channels' forward rate per second at 200, 300 and 400 °C": {"ωB97M-V": [-55.9, -43.1, -34.3], "PBE0-D3(BJ)": [-54.0, -41.6, -33.0], "r²SCAN-D4": [-55.5, -42.9, -34.1], "ωB97M(2)": [-55.4, -42.7, -33.9], "CCSD(T)": [-57.0, -43.9, -35.0]}, "notes_on_the_results": {"doubts": ["The splitting of Hf2F8 isn't counted as decomposition. In ωB97M-V, 4.24% of the formula units in 10 Pa are single HfF4 at 100 °C, and 100% at 400 °C. The total lacks their reactions with each other, and the oligomers' own channels."]}}, "NH3": {"fastest_at_400_°C": "NH3 → NH2 + H", "log10 of a ceiling on the calculated channels' forward rate per second at 200, 300 and 400 °C": {"ωB97M-V": [-38.2, -29.6, -23.6], "PBE0-D3(BJ)": [-36.8, -28.6, -22.7], "r²SCAN-D4": [-36.3, -28.1, -22.3], "ωB97M(2)": [-38.4, -29.8, -23.8], "CCSD(T)": [-37.9, -29.4, -23.5]}}}}, "simulated_growth": {"about": "Simulated every 25 °C. Growth is the metal's atoms a nm² in the last cycle, and counts from 0.15. It's unlimited, as in chemical vapour deposition, if it's over 30 or if a dose of the precursor by itself still deposits over a quarter as much after 200 to 1,900 s of it, on the shared steps, which lack any traps or routes that this cycle's add. That deposit may then still be changing, by tenfold or more. What one reactant deposits otherwise is named at about that share, and etching is a net loss of the metal. Such rates assume an endless supply of gas. Self-limited growth needn't be saturated, since the cycle may clear the residues that stop a reactant by itself. A window is where growth is self-limited, the metal's share of the deposit is within 9 at.% of the film's, the precursor doesn't go on depositing with its residues, and no foreign solid is named. One is named only if it's favoured at the end of every dose (in unlimited growth, of the precursor's), among the elements and the incomplete set of compounds, nearly all binary, that were calculated. The face also has to hold over one atom a nm² of each of its foreign elements, even if only in whole ligands, so a solid may be favoured within a window too. Of several, the one that gains most for each of its atoms is named, though another may be more stable. Here a deposit with over 7 N for 6 Hf is off the film's composition too, since Hf3N4 would otherwise count as HfN. All four functionals put every checked deposition from a halide, a carbonyl or RuO4 too far uphill, by about half of its enthalpy's mean size, so a lack of growth, or etching, may be false even where they agree.", "doubt": "On a nitride the model has only some of the states through which a real cycle may run, and the metal has to lose its halogens and organic ligands before it joins the film. That can decide the outcome, so a lack of growth may be false. In rev-vdW-DF2 a deposit of another composition grows at 625 to 650 °C, which doesn't count as the film. At 625 °C the solids gain 1.3 N for each Hf. In rev-vdW-DF2 HfF4's dose is over 10,000 times its vapour pressure at 50 to 225 °C, so it would probably just condense there. The model doesn't let it, so any growth there may be false. Near or below the simulated amounts of NH2*, DFT's layers rebuild the face or react, so their saturation is unsure, and a real face may go on reacting.", "rev-vdW-DF2": {"outcomes": {"50 to 600 °C": "no growth of HfN", "625 to 650 °C": "self-limited growth, off the film's composition"}, "°C": [100, 150, 200, 250, 300, 350, 400], "Hf in a cycle": [0, 0, 0, 0, 0, 0, 0], "N in a cycle": [0, 0, 0, 0, 0, 0, 0], "Hf from the precursor alone": [0, 0, 0, 0, 0, 0, 0], "at_400_°C_where_the_cycles_give_no_growth": {"left_on_each_nm2": {"Hf(NH)F4*": 3.2}, "most_limiting_step": "F* + H* → HF(g), in the dose and purge of NH3. Its barrier on the bare face is 2.79 eV. Made ten times faster both ways, it raises the growth a few cycles later from 2.7e-07 to 3.6e-05, the most of 35 tried that pile up no residue. Over the last 20 of 200 more cycles the mean growth is 3.6e-05 with that haste, and 2.7e-07 without."}}, "r²SCAN+rVV10": {"outcomes": {"50 to 650 °C": "no growth of HfN"}, "°C": [100, 150, 200, 250, 300, 350, 400], "Hf in a cycle": [0, 0, 0, 0, 0, 0, 0], "N in a cycle": [0, 0, 0, 0, 0, 0, 0], "Hf from the precursor alone": [0, 0, 0, 0, 0, 0, 0], "at_400_°C_where_the_cycles_give_no_growth": {"left_on_each_nm2": {"Hf(NH)F4*": 3.2, "NH*": 1.5, "NH2*": 0.12, "H*": 0.061}, "most_limiting_step": "Hf(NH)F2* → Hf(NH)F* + F*, in the dose and purge of NH3. Its barrier on the bare face is 0.85 eV. Made ten times faster both ways, it raises the growth a few cycles later from 2.1e-07 to 7.4e-07, the most of 29 tried that pile up no residue. Over the last 20 of 200 more cycles the mean growth is 4.4e-07 with that haste, and 2.8e-07 without."}}, "optB88-vdW": {"outcomes": {"50 to 625 °C": "no growth of HfN", "650 °C": "self-limited growth, off the film's composition"}, "°C": [100, 150, 200, 250, 300, 350, 400], "Hf in a cycle": [0, 0, 0, 0, 0, 0, 0], "N in a cycle": [0, 0, 0, 0, 0, 0, 0], "Hf from the precursor alone": [0, 0, 0, 0, 0, 0, 0], "at_400_°C_where_the_cycles_give_no_growth": {"left_on_each_nm2": {"Hf(NH)F4*": 3.2, "NH*": 0.089}, "most_limiting_step": "F* + H* → HF(g), in the dose and purge of NH3. Its barrier on the bare face is 3.04 eV. Made ten times faster both ways, it raises the growth a few cycles later from 1.8e-08 to 8.4e-06, the most of 18 tried that pile up no residue. Over the last 20 of 200 more cycles the mean growth is 9e-06 with that haste, and 1.8e-08 without."}}, "RPBE": {"outcomes": {"50 to 600 °C": "no growth of HfN", "625 to 650 °C": "self-limited growth, off the film's composition"}, "°C": [100, 150, 200, 250, 300, 350, 400], "Hf in a cycle": [0, 0, 0, 0, 0, 0, 0], "N in a cycle": [0, 0.017, 0, 0, 0, 0, 0], "Hf from the precursor alone": [0, 0, 0, 0, 0, 0, 0], "still_changing_in_the_last_cycle": "475 °C", "at_400_°C_where_the_cycles_give_no_growth": {"left_on_each_nm2": {"Hf(NH)F4*": 3.2, "NH*": 0.51}, "most_limiting_step": "F* + H* → HF(g), in the dose and purge of NH3. Its barrier on the bare face is 2.66 eV. Made ten times faster both ways, it raises the growth a few cycles later from 0.00016 to 0.0014, the most of 29 tried that pile up no residue. Over the last 20 of 200 more cycles the mean growth is 0.0014 with that haste, and 0.00016 without."}}, "rev-vdW-DF2, if every adsorbate crowds every other": {"50 °C": "no growth of HfN", "75 °C": "no growth of HfN, with solid HfH2 favoured", "100 to 525 °C": "no growth of HfN", "550 to 650 °C": "self-limited growth, off the film's composition"}, "rev-vdW-DF2, if a metal atom can join or leave the film with one halogen, as at a kink": {"50 to 600 °C": "no growth of HfN", "625 to 650 °C": "self-limited growth, off the film's composition"}}, "one_simulated_cycle": {"about": "Cycle 7 of rev-vdW-DF2's simulation at 625 °C, on each nm². Only the largest amounts are given.", "doses": [{"dose": "HfF4", "gases_given_off_less_taken_up": {"HfF4(g)": -0.45, "HfF3(g)": 0.27}, "left_after_its_purge": {"F*": 4.8}, "change_in_solids": {"HfN(s)": 0.7, "Hf3N4(s)": -0.17}}, {"dose": "NH3", "gases_given_off_less_taken_up": {"H2(g)": 89000, "NH3(g)": -60000, "N2(g)": 30000, "HF(g)": 0.97}, "left_after_its_purge": {"F*": 3.8}, "change_in_solids": {"HfN(s)": -0.69, "Hf3N4(s)": 0.23}}]}, "simulated_window_up_to_400_°C": {"rev-vdW-DF2": "none", "r²SCAN+rVV10": "none", "optB88-vdW": "none", "RPBE": "none", "agreement": "No functional has one.", "rev-vdW-DF2, if every adsorbate crowds every other": "none", "rev-vdW-DF2, if a metal atom can join or leave the film with one halogen, as at a kink": "none"}}